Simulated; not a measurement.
{"formula": "SrFeAl9", "space_group": "P6_3/mmc", "property": "plasma frequency and Fermi velocity", "method": {"name": "r²SCAN", "program": "The DFT code and BoltzTraP2 26.3.1", "known_error": "In our tests on 28 metals, its plasma frequencies missed the measured ones by 13% in the median and were mostly too high, most of all in the magnets Fe and FeSn, at 1.7 and 2.6 times the measured."}, "notes": ["BoltzTraP2 interpolated the bands from 60 irreducible k-points. The sums over the Fermi surface are at 300 K, without spin–orbit coupling. The plasma frequency is Drude's, unscreened. All electrons are taken to have one mean free path λ, which isn't calculated. Correlations that make electrons heavier are left out.", "The remaining notes are on the crystal's structure and ground state.", "r²SCAN puts the magnetic metals Cr, Fe and Co too low in energy beside many of their compounds, so one that has been made can seem unstable, most of all where that element is among its competing phases."], "structure": {"cell": {"a": 7.471, "c": 8.149}, "sites": [["Sr", "2b", 0, 0, 0.25], ["Fe", "2c", "1/3", "2/3", 0.25], ["Al", "6h", 0.5213, 0.0426, 0.25], ["Al", "12k", 0.2112, 0.4224, 0.02]], "relaxed_in": "r²SCAN", "starting_structure": "a guess, made by putting other elements into another crystal's structure, and relaxing or resizing it with learned potentials"}, "values": {"plasma_frequency_eV": 3.69, "rms_fermi_velocity_1e5_m_per_s": 5.88, "resistivity_times_mean_free_path_1e-16_ohm_m2": 22.6, "lowest_plasma_frequency_eV": 3.48, "highest_plasma_frequency_eV": 4.09, "resistivity_times_mean_free_path_along_best_axis_1e-16_ohm_m2": 19.3, "resistivity_times_mean_free_path_along_worst_axis_1e-16_ohm_m2": 24.6}, "ground_state": {"method": "r²SCAN", "program": "dft", "energy_above_hull_meV_per_atom": 10, "magnetic_order": "none"}, "notes_on_the_results": {"notes": ["The plasma frequency is 3.48 eV in the ab plane and 4.09 along c, with a root mean square of 3.69. On their own k-mesh, these sums have 0.27 states per eV and atom at the Fermi level.", "The resistivity times λ is 24.6 × 10⁻¹⁶ Ω m² in the ab plane and 19.3 along c, with a harmonic mean of 22.6."]}, "run_times": {"this_property": ["r²SCAN single point with band energies, 3 runs (22 atoms, 135 k-points): from 8 s (bands at 32 k-points) to 29 s (bands at 320 k-points) on 16 vCPUs (AMD EPYC), summing to 48 s.", "BoltzTraP2, band interpolation and Boltzmann transport, 2 runs (22 atoms): 4 s (9 bands, 32 irreducible k-points) and 5 s (10 bands, 60 irreducible k-points) on 4 vCPUs (AMD EPYC).", "Together these used 13 vCPU-minutes."]}}